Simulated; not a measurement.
{"formula": "Zn3Ti2O7", "space_group": "Cmc2_1", "property": "Seebeck coefficient against doping and temperature", "of": {"carriers": "electrons"}, "method": {"name": "Boltzmann equation at a constant relaxation time, on HSE06's bands with spin–orbit coupling, as our own script fitted them to its levels and r²SCAN's", "program": "The DFT code and BoltzTraP2 26.3.1", "known_error": "In our only tests with gaps over 1 eV in r²SCAN, on three oxides and TiCoSb, whose gaps reach 2.2 eV, it fell short of all 14 measured coefficients, typically by a third. Our checks add no k-points between the lines that a note describes, so a value can occasionally be off by several times what they show, above all where many bands cross near an edge, as in a supercell."}, "notes": ["Each mass is that of one parabolic band with as many electrons and the same conductivity or Seebeck coefficient.", "While one sign of carrier conducts, the coefficient depends on how the relaxation time changes with energy, and not on its length. The second set of values has scattering in proportion to the density of states, which in doped crystals missed measurements by more, nearly always falling short, and sometimes had the wrong sign.", "Doping only moves the Fermi level in the static crystal's bands, which is crude at 10²¹ per cm³. Phonon drag and polarons are left out, and whether the crystal can be so doped or so heated isn't calculated.", "The remaining notes are on the crystal's structure and ground state.", "The gap in r²SCAN is typically 20 to 30% too narrow, by our tests."], "caution": "Some of these results are doubtful; see the notes after them.", "structure": {"cell": {"a": 18.09, "b": 5.168, "c": 5.225}, "sites": [["Zn", "4a", 0, 0.2442, 0], ["Zn", "8b", 0.1991, 0.2717, 0.0772], ["Ti", "8b", 0.1037, 0.2527, 0.5421], ["O", "4a", 0, 0.1319, 0.5875], ["O", "8b", 0.0779, 0.4283, 0.2042], ["O", "8b", 0.1299, 0.0777, 0.8441], ["O", "8b", 0.2046, 0.3588, 0.4567]], "relaxed_in": "r²SCAN", "starting_structure": "a calculated one from the Alexandria database"}, "values": {"net_doping_per_cm3": [1e+18, 1e+19, 1e+20, 1e+21], "seebeck_coefficient_microvolt_per_K": {"300 K": [-680, -482, -291, -141], "600 K": [-798, -600, -403, -217], "900 K": [-847, -648, -451, -256]}, "seebeck_coefficient_with_scattering_by_density_of_states_microvolt_per_K": {"300 K": [-596, -398, -204, -54], "600 K": [-712, -514, -318, -144], "900 K": [-782, -584, -387, -200]}, "seebeck_coefficient_by_axis_microvolt_per_K": {"a": {"300 K": [-838, -639, -438, -216], "600 K": [-837, -638, -438, -230], "900 K": [-850, -651, -452, -250]}, "b": {"300 K": [-675, -478, -288, -144], "600 K": [-799, -600, -404, -218], "900 K": [-847, -648, -450, -255]}, "c": {"300 K": [-679, -481, -289, -134], "600 K": [-796, -598, -401, -216], "900 K": [-847, -649, -451, -257]}}, "conductivity_over_relaxation_time_1e18_per_ohm_m_s": {"300 K": [0.014, 0.14, 1.3, 12], "600 K": [0.011, 0.11, 1.0, 9.8], "900 K": [0.0089, 0.089, 0.89, 8.5]}, "conductivity_over_relaxation_time_by_axis_1e18_per_ohm_m_s": {"a": {"300 K": [0.00064, 0.0064, 0.07, 1.2], "600 K": [0.0011, 0.011, 0.11, 1.2], "900 K": [0.00098, 0.0098, 0.098, 0.97]}, "b": {"300 K": [0.018, 0.18, 1.7, 15], "600 K": [0.014, 0.14, 1.4, 13], "900 K": [0.012, 0.12, 1.2, 11]}, "c": {"300 K": [0.022, 0.22, 2.2, 18], "600 K": [0.017, 0.17, 1.7, 15], "900 K": [0.014, 0.14, 1.4, 13]}}, "fermi_level_above_the_conduction_band_bottom_eV": {"300 K": [-0.14, -0.08, -0.01, 0.07], "600 K": [-0.34, -0.23, -0.11, 0.03], "900 K": [-0.58, -0.4, -0.22, -0.03]}, "conductivity_mass_in_electron_masses": {"300 K": [2.1, 2.1, 2.1, 2.4], "600 K": [2.7, 2.7, 2.7, 2.9], "900 K": [3.2, 3.2, 3.2, 3.3]}, "seebeck_mass_in_electron_masses": {"300 K": [4.2, 4.2, 4.4, 5.6], "600 K": [5.3, 5.3, 5.3, 5.6], "900 K": [5.1, 5.1, 5.1, 5.1]}, "highest_power_factor_over_relaxation_time_1e10_W_per_m_K2_s": {"300 K": 23, "600 K": 46, "900 K": 56}, "doping_at_that_power_factor_per_cm3": {"300 K": 1e+21, "600 K": 1e+21, "900 K": 1e+21}, "seebeck_coefficient_at_that_power_factor_microvolt_per_K": {"300 K": -141, "600 K": -217, "900 K": -256}, "gap_of_these_bands_eV": 4.24}, "ground_state": {"method": "r²SCAN", "program": "dft", "energy_above_hull_meV_per_atom": 68, "magnetic_order": "none"}, "notes_on_the_results": {"notes": ["The bands are r²SCAN's, corrected by a fit to HSE06's own levels at 42 k-points. Near the edges the fit misses a point that is left out of it by about 7 meV, on average.", "The bands have a gap of 4.24 eV, against a gap of 2.96 eV in r²SCAN with spin–orbit coupling.", "Within 0.3 eV of their bottom, the conduction bands have minima at Γ (one valley), at Γ (one valley, 0.03 eV higher), at Γ (one valley, 0.07 eV higher), at the zone-boundary point k = (0.5, 0.5, 0.5) (one valley, shared by 2 bands, 0.09 eV higher) and further off at other points. Here k is in the reciprocal axes of the conventional cell. Valleys with a barrier of under 15 meV between them count as one. Where two bands cross, the interpolation can make the crossing look like a valley.", "The sums count the calculated bands' states within 1.2 eV of the band edges, with BoltzTraP2's limit on the Fermi function's argument (fd._FD_XMAX) set to 60. For the second set, our script finds the mean squared velocity at each energy in bins of 0.005 meV, on up to eight randomly shifted k-meshes.", "BoltzTraP2 interpolated the bands from 426 k-points that symmetry leaves distinct, and misses further points near the edges by about 2 meV. The crystal's lattice planes lie up to 9.0 Å apart, so each k-point near a band edge was put on a line of 16 across the zone, at right angles to those planes. As a check, the sums were repeated with lines of half as many, and with a Fourier series that is smoother from one line to the next, each time with other random shifts. That changes the given tables of Seebeck coefficients and conductivities by 1% or less, with a coefficient's size taken as at least 86 μV/K and at most 500.", "The values without an axis are for grains of all orientations side by side. It can conduct under 5% as well along a as it does at best, so the coefficient there is of little use.", "The highest power factor is sought among the dopings of 10¹⁷ to 10²¹ per cm³ that give the coefficient the carriers' own sign, and leave the Fermi level within 0.5 eV of the gap. At 300, 600 and 900 K it is still rising at one of those limits."]}, "run_times": {"this_property": ["r²SCAN+SOC single point with band energies, 5 runs (24 atoms, 36 k-points): from 20 s (bands at 12 k-points) to 57 s (bands at 57 k-points) on 16 vCPUs (AMD EPYC), summing to 3.2 min.", "Gaussian-process model of a hybrid's correction to the bands, 3 runs: 2 s each on 4 vCPUs (Intel Xeon), summing to 6 s.", "HSE06+SOC single point with band energies, 5 runs (24 atoms, 36 k-points, bands at 6 k-points, light settings): 2.8 to 3.7 min each on 32 vCPUs (AMD EPYC), summing to 16 min.", "r²SCAN+SOC single point with band energies, 5 runs (24 atoms, 36 k-points): from 2.0 min to 3.0 min (both of those: bands at 61 k-points) on 16 vCPUs (Intel Xeon), summing to 12 min.", "BoltzTraP2, band interpolation and Boltzmann transport, 3 runs (24 atoms, 52 bands): from 76 s (220 irreducible k-points) to 89 s (426 irreducible k-points) on 4 vCPUs (AMD EPYC), summing to 4.0 min.", "BoltzTraP2, band interpolation and search for valleys (24 atoms, 52 bands, 125 irreducible k-points): 4 s on 4 vCPUs (AMD EPYC).", "Together these used 13 vCPU-hours."]}}